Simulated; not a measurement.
{"film": "amorphous In–Ga–Zn oxide (In:Ga:Zn = 1:1:2)", "defect": "one added H", "method": "Plane-wave PAW DFT in VASP 6.6.1, with the potentials In_d, Ga_d_GW, Zn, O and H, at 450 eV, in a periodic amorphous cell of about 72 metal atoms, made self-consistent at the one k-point (¼, ¼, ¼). Each run begins with a rough one in PBEsol, which in a charged cell gives a BRMIX warning, as it starts from neutral atoms. Every run is a single point at a structure that r²SCAN relaxed in our DFT code, in a cell that a learned potential had quenched. A defect's structure is a minimum from a search about one site. It needn't be the lowest there, nor its charge the stable one. The cell has one defect for about 100 O, and a uniform background cancels any charge. Its O are matched to the perfect film's by the least movement, which also names any vacant site, and a distance from the defect is from the nearest of that site and its H. r²SCAN and LAK are meta-GGAs, and HSE06 is a screened hybrid. A quadrupole coupling, as NMR sees it, is C_Q = eQV_zz/h, where V_zz is the largest principal value in size of the electric field gradient at the nucleus, with the atoms at rest and no spin. η is that tensor's asymmetry, from 0 to 1, and near 1 the sign of C_Q means little. Q is 2.85783 for ²H, −25.58 for ¹⁷O, 772 for ¹¹⁵In, 107 for ⁷¹Ga and 122 for ⁶⁷Zn, in mb (Pyykkö, Mol. Phys. 116, 1328, 2018), the last good to 8%. The cores are frozen, so their polarisation is left out. The atoms described are any H, any hydroxyl's O, the nearest metal to any H on metal and, where electrons are trapped, the nearby metal or pair of metals whose spheres gain most s electrons in r²SCAN. Beside an H, those must also match the metals that hold the electrons in our DFT code. If that leaves no O or no metal, the most changed one is added, which is that within 4 Å whose 1s level the defect moves most, up or down. In, Ga and Zn count as bonded to O within 2.65, 2.35 and 2.5 Å, and to H within 2.45, 2.2 and 2.25, and H to O within 1.3.", "film's_making": "The film is modelled by 8 cubic, periodic and stoichiometric cells of 162 atoms, with no surface and no hydrogen of their own. A learned potential cooled each from a melt, at 30 K/ps from 1,900 to 700 K, at no pressure. Most compositions were cooled more slowly, but those like this one then tend to crystallise. r²SCAN relaxed the cells to zero pressure, though a cube keeps a shear stress of about 1 GPa, and aged them: it put a vacancy (neutral, and +2) or a proton at each O, or a hydride beside each metal atom, relaxed, undid that and relaxed again, and kept any form that was over 0.04 eV lower with no O–O or metal–metal bond. A wider search can still find lower ones. A sputtered or ALD film isn't made so, and its structure may differ.", "known_errors": "Against PySCF's r²SCAN with all electrons in 11 small molecules, the gradients at In, Ga and Zn were on average 10 to 12% too small with the usual potentials, and 2 to 4% with semicore ones, which free the next s and p shells. With either they were about 4% too small at O, and 3% too large at H. In four cells of amorphous InGaZnO₄, semicore potentials raised In's by 10%, Ga's by 9% and Zn's by 4%. No value here is corrected for that. In five defects' cells with the usual potentials, a cutoff of 600 eV or four k-points moved an element's in r²SCAN by under 1% on average. No larger cell was tried, and no second code has repeated a film.", "lab_check": "Against seven measured couplings of Zn, Ga and O in crystalline oxides and hydroxides, r²SCAN's median miss was 20%, which misses our bar of 15%, LAK's 20% and HSE06's 18%. r²SCAN's were 20 to 26% too small at three Ga, 43% at the one Zn, and up to 17% too large at three O. With semicore potentials, which we tried afterwards, its median miss was 18%. We found none at In or H, or in a film.", "series": "Quadrupole couplings: added H atoms in amorphous In–Ga–Zn oxide (In:Ga:Zn = 1:1:2)", "cell": {"name": "cell 8, site 79", "atoms_with_no_defect": "In18 Ga18 Zn36 O90", "side_Å": 12.73, "film's_density_g/cm³": 5.67}, "charge": "+1", "hydrogen_is": "a hydroxyl", "atoms_within_4_Å_of_the_defect_or_described_below,_by_their_numbers_in_this_cell,_xyz_in_Å": "H 162: 0.00 0.00 0.00; O 96: -0.96 0.19 0.06; O 92: 1.89 0.57 -0.30; Ga 22: -1.30 1.00 1.94; O 79: 1.46 -1.92 0.99; In 7: -2.07 -1.61 -0.05; In 5: 1.10 2.44 -0.20; O 143: 0.08 2.22 1.73; O 89: -1.12 -0.86 2.48; Ga 31: 2.73 -0.56 0.87; Zn 64: 2.11 -0.23 -2.10; O 159: 0.58 0.50 -2.94; Zn 54: -1.18 -0.12 -2.90; Ga 20: 1.02 -3.03 -0.46; O 85: -0.83 -3.21 -0.72; Zn 68: 0.44 -2.15 2.69; O 109: -0.61 3.31 -0.92; O 142: -2.71 -1.07 -1.96; O 132: 2.18 -2.19 -1.72; O 110: -2.90 1.81 1.31; Zn 55: -2.32 2.84 -0.32", "nuclei": [{"nucleus": "²H of atom 162", "is": "a hydroxyl's H", "neighbours_(and_how_many_O_each_metal_has)": "nearest O at 0.979 and 2.00 Å; its O has Ga at 2.07 Å (5 O), In at 2.12 Å (4 O)", "C_Q_MHz": {"r²SCAN": 0.255, "LAK": 0.255, "HSE06": 0.256}, "η": {"r²SCAN": 0.07, "LAK": 0.07, "HSE06": 0.07}}, {"nucleus": "¹⁷O of atom 96", "is": "a hydroxyl's O", "neighbours_(and_how_many_O_each_metal_has)": "Ga at 2.07 Å (5 O), In at 2.12 Å (4 O); H at 0.979 Å", "from_the_defect_Å": 0.98, "in_the_perfect_film": "Ga at 1.96 Å (5 O), Zn at 2.00 Å (4 O), In at 2.06 Å (4 O)", "moved_from_there_Å": 0.3, "in_the_perfect_film_in_r²SCAN": {"C_Q_MHz": -3.67, "η": 0.79}, "C_Q_MHz": {"r²SCAN": -5.8, "LAK": -6.05, "HSE06": -5.85}, "η": {"r²SCAN": 0.92, "LAK": 0.82, "HSE06": 0.95}}, {"nucleus": "⁷¹Ga of atom 22", "is": "the most changed metal within 4 Å", "neighbours": "O at 1.86, 1.90, 1.94, 2.05 and 2.07 Å; nearest metal Ga at 2.77 Å", "from_the_defect_Å": 2.53, "in_the_perfect_film": "O at 1.87, 1.94, 1.95, 1.96 and 2.06 Å; nearest metal Ga at 2.77 Å", "moved_from_there_Å": 0.05, "in_the_perfect_film_in_r²SCAN": {"C_Q_MHz": -5.0, "η": 0.46}, "C_Q_MHz": {"r²SCAN": 13.0, "LAK": 13.4, "HSE06": 13.6}, "η": {"r²SCAN": 0.73, "LAK": 0.7, "HSE06": 0.73}}], "other_atoms_within_4_Å": {"columns": "the atom (and its neighbours), its distance from the defect in Å, C_Q in MHz in the perfect film in r²SCAN, the same here in r²SCAN, LAK and HSE06, and η here in r²SCAN", "rows": ["O 92 (InGaZn) 2.00 5.34 4.65 4.30 4.84 0.91", "O 79 (Ga2Zn) 2.60 5.17 4.98 4.62 5.19 0.85", "In 7 (4 O) 2.62 -251 -264 -261 -282 0.30", "In 5 (5 O) 2.69 -309 -244 -243 -257 0.41", "O 143 (In2Ga) 2.82 5.15 5.32 4.94 5.59 0.56", "O 89 (Ga2Zn) 2.85 3.90 3.98 3.72 4.18 0.38", "Ga 31 (4 O) 2.92 9.6 -11.3 -11.3 -11.6 1.00", "Zn 64 (4 O) 2.99 -10.6 -11.3 -11.3 -11.8 0.83", "O 159 (InZn2) 3.04 4.97 5.08 4.71 5.30 0.40", "Zn 54 (4 O) 3.13 -24.5 -24.5 -24.7 -26.0 0.61", "Ga 20 (4 O) 3.23 10.5 10.8 10.7 11.3 0.84", "O 85 (InGa2) 3.39 6.50 6.50 6.06 6.78 0.50", "Zn 68 (4 O) 3.47 -17.5 -18.8 -19.0 -19.8 0.54", "O 109 (In2Zn) 3.49 5.54 5.53 5.09 5.84 0.38", "O 142 (In3Zn) 3.51 1.98 -2.43 -2.20 -2.65 0.74", "O 132 (GaZn3) 3.53 -3.43 -3.50 3.39 -3.63 0.98", "O 110 (GaZn3) 3.66 -2.88 -2.75 -2.62 -2.90 0.45", "Zn 55 (4 O) 3.68 30.0 -28.0 -28.4 -29.4 0.76"]}, "run_times": ["r²SCAN ground state, with core levels and field gradients, in VASP, 2 runs (162 to 163 atoms): 677 to 724 s each on 16 vCPUs (AMD EPYC).", "LAK ground state, with core levels and field gradients, in VASP (163 atoms): 1,053 s on 16 vCPUs (AMD EPYC).", "HSE06 ground state, with core levels and field gradients, in VASP (163 atoms): 3,278 s on 16 vCPUs (AMD EPYC)."]}